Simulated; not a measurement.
{"material": "Sc₃RuC₄ on SiGe(001)", "family": "metallic compounds on silicon and germanium", "design": {"semiconductor": "SiGe", "face": "(001)", "contact": "Sc3RuC4"}, "name": "Sc₃RuC₄ on SiGe(001)", "semiconductor": "SiGe", "semiconductor_face": "(001)", "contact": "Sc3RuC4", "contact_structure": "relaxed from COD 4302610", "contact_space_group": "Immm", "spin": "none, so any magnetic order is left out", "terminating_element": null, "segregated_element": null, "method": "Periodic cells of alternating semiconductor and contact, each with two interfaces and its own orientation of the contact, which takes the strain. The learned potential PET-MAD chose each cell's endings and arrangement. Our DFT code then relaxed all but the semiconductor's middle in r²SCAN (PAW, 480 eV). A barrier joins r²SCAN's Fermi level to the bulk's HSE06 band edges through the electrostatic potential in that middle, with spin–orbit coupling in the valence edge. It and the interface energy are means of the cell's two interfaces. The interface energy is against the bulk semiconductor and the strained contact, whose strain energy is the learned potential's, at the chemical potentials given, which are in the middle of any range that is left free, and against the pure element for any added atoms. That with no reservoir has each cell at the potentials that favour it least, of those that the two crystals allow. A relaxation has settled once its forces are under 0.12 eV/Å and the next step promises under 0.03 eV, or once they are under 0.35 eV/Å and two steps have gained under 0.03 eV.", "check_against_measurements": {"summary": "This method failed its comparison with measurements on such contacts. Against published barriers of 12 compound contacts on Si and Ge, half of them sputtered nitrides and most with one reading, it was 0.30 eV off (root mean square). The difference between two contacts was 0.36 eV off, which is worse than the 0.26 eV of predicting none, and had the right sign in only 7 of 18 pairs that differ by 0.2 eV or more. Three of the nitrides, including the worst miss, had an amorphous layer at the interface, which the calculation lacks, but it fails without them too. SiGe and interface energies are unchecked. So these values are this method's, and aren't known to be a real contact's.", "properties": {}}, "notes": ["every interface is clean and at 0 K; the search lets the outer 3 to 4 Å of each crystal mix, which for a reactive metal can take up most or all of the contact, as that may be only 11 Å thick", "the search is short and can miss the lowest arrangement, and the barriers have no image lowering or band bending", "the k-mesh is shifted to leave out the zone's centre, so states at a band's very edge aren't sampled; a negative barrier means that the Fermi level lies in the band, and its size is rough", "VASP supplied the band edges' small steps from the k-mesh to the true extrema, and the spin–orbit shift", "SiGe is an ordered crystal, which stands for the alloy with equal parts"], "caution": "Some of these results are doubtful; see the notes after them.", "electron_barrier_eV": 0.4, "hole_barrier_eV": 0.63, "hse06_band_gap_eV": 1.03, "interface_energy_J_per_m2": 0.12, "interface_energy_with_no_reservoir_J_per_m2": 1.66, "values_are": "means over the cells", "cells_without_a_result": 0, "barrier_standard_error_eV": 0.1, "barrier_standard_error_is": "from the difference between a cell's two interfaces", "chemical_potentials_against_the_elements_eV": {"Si": 0.01, "Ge": 0.01, "Sc": -0.58, "Ru": -1.78, "C": -0.43}, "cells": [{"contact_face": "(001)", "contact_strains_percent": [4.0, -0.8], "area_angstrom2": 107.6, "formula": "C56Ge55Ru14Sc59Si55", "electron_barrier_eV": 0.36, "hole_barrier_eV": 0.67, "interface_energy_J_per_m2": 0.2, "depth_of_the_deepest_atom_whose_bonding_differs_from_the_bulks_angstrom": 4.3, "k_mesh": [6, 2, 1], "largest_force_eV_per_angstrom": 0.086, "relaxation_settled": true, "thickest_mixed_layer_angstrom": 3.2, "contact_atoms": 129, "contact_atoms_over_3.6_angstrom_from_the_semiconductors": 95, "structure_from_the_learned_potential": {"lattice_angstrom": [[3.921, 3.921, 0.0], [-15.682, 11.762, 0.0], [-4.671, 5.335, 37.131]], "species": ["C", "C", "C", "C", "C", "C", "C", "C", "C", "C", "C", "C", "C", "C", "Sc", "Sc", "Sc", "Sc", "Sc", "Sc", "Sc", "Sc", "Sc", "Sc", "Sc", "Sc", "Sc", "Sc", "Ge", "Ge", "Ge", "Ge", "Ge", "Ge", "Si", "Si", "Si", "Si", "Si", "Si", "Si", "Sc", "Ge", "Ge", "Ge", "Ge", "Ge", "Ge", "Ge", "Si", "Si", "Si", "Si", "Si", "Si", "Si", "Ge", "Ge", "Ge", "Ge", "Ge", "Ge", "Ge", "Si", "Si", "Si", "Si", "Si", "Si", "Si", "Ge", "Ge", "Ge", "Ge", "Ge", "Ge", "Ge", "Si", "Si", "Si", "Si", "Si", "Si", "Si", "Ge", "Ge", "Ge", "Ge", "Ge", "Ge", "Ge", "Si", "Si", "Si", "Si", "Si", "Si", "Si", "Ge", "Ge", "Ge", "Ge", "Ge", "Ge", "Ge", "Si", "Si", "Si", "Si", "Si", "Si", "Si", "Ge", "Ge", "Ge", "Ge", "Ge", "Ge", "Ge", "Si", "Si", "Si", "Si", "Si", "Si", "Si", "Ge", "Ge", "Sc", "Ge", "Ge", "Ge", "Ge", "Ge", "Sc", "Sc", "Si", "Si", "Si", "Si", "Si", "Sc", "Sc", "Sc", "Sc", "Sc", "Sc", "Si", "Sc", "Sc", "Sc", "Sc", "Sc", "Sc", "Sc", "C", "C", "C", "C", "C", "C", "C", "C", "C", "C", "C", "C", "C", "C", "Ru", "Ru", "Ru", "Ru", "Ru", "Ru", "Ru", "Sc", "Sc", "Sc", "Sc", "Sc", "Sc", "Sc", "C", "C", "C", "C", "C", "C", "C", "C", "C", "C", "C", "C", "C", "C", "Sc", "Sc", "Sc", "Sc", "Sc", "Sc", "Sc", "Sc", "Sc", "Sc", "Sc", "Sc", "Sc", "Sc", "C", "C", "C", "C", "C", "C", "C", "C", "C", "C", "C", "C", "C", "C", "Ru", "Ru", "Ru", "Ru", "Ru", "Ru", "Ru", "Sc", "Sc", "Sc", "Sc", "Sc", "Sc", "Sc"], "cartesian_positions_angstrom": [[0.148, 2.534, -13.838], [-0.1, 1.12, -13.831], [-9.142, 11.681, -13.778], [-2.625, 7.62, -13.802], [-2.776, 6.196, -13.818], [-8.97, 13.105, -13.79], [-3.19, 3.16, -13.838], [-12.446, 12.248, -13.79], [-6.049, 8.163, -13.738], [-9.628, 7.224, -13.728], [0.639, 5.659, -13.824], [-6.19, 6.736, -13.744], [-12.377, 13.665, -13.786], [-9.494, 8.652, -13.73], [-14.385, 10.963, -13.316], [-1.252, 4.445, -13.354], [-4.656, 4.983, -13.234], [-4.131, 9.408, -13.184], [-7.621, 9.903, -13.193], [-11.028, 10.396, -13.185], [1.986, 3.788, -13.148], [0.054, 1.824, -11.629], [-2.53, 6.885, -11.601], [-9.254, 12.391, -11.573], [-3.012, 2.645, -11.574], [-6.064, 7.485, -11.511], [-9.63, 7.921, -11.486], [-12.606, 12.778, -11.495], [-11.01, 14.811, -10.758], [-0.723, 4.547, -10.768], [-4.472, 5.058, -10.562], [-4.06, 9.494, -10.513], [-7.732, 9.889, -10.52], [-11.381, 10.26, -10.489], [-1.287, 1.934, -9.218], [-2.491, 5.348, -9.267], [1.331, 1.914, -9.165], [-9.52, 13.928, -9.102], [-6.126, 5.719, -9.005], [-5.888, 9.781, -9.028], [-9.593, 9.888, -9.011], [-0.029, 5.872, -8.416], [2.003, 3.839, -7.822], [-2.074, 7.687, -7.628], [-1.928, 3.747, -7.568], [-9.726, 11.89, -7.673], [-5.919, 7.776, -7.663], [-9.762, 7.866, -7.644], [-13.719, 11.875, -7.646], [-7.808, 11.784, -6.248], [-3.977, 7.814, -6.23], [-7.838, 7.836, -6.237], [0.097, 3.942, -6.259], [-3.966, 3.907, -6.231], [-11.735, 11.806, -6.28], [-0.028, -0.033, -6.283], [-11.762, 9.802, -4.852], [-7.841, 5.881, -4.852], [-7.841, 9.802, -4.852], [0.0, 5.881, -4.852], [-3.921, 5.881, -4.852], [-11.762, 13.722, -4.852], [0.0, 1.96, -4.852], [-5.881, 9.802, -3.465], [-1.96, 5.881, -3.465], [-5.881, 5.881, -3.465], [1.96, 1.96, -3.465], [-1.96, 1.96, -3.465], [-9.802, 9.802, -3.465], [-9.802, 13.722, -3.465], [-9.802, 7.841, -2.079], [-1.96, 7.841, -2.079], [-5.881, 7.841, -2.079], [1.96, 3.921, -2.079], [-1.96, 3.921, -2.079], [-9.802, 11.762, -2.079], [-13.722, 11.762, -2.079], [-3.921, 7.841, -0.693], [0.0, 3.921, -0.693], [-3.921, 3.921, -0.693], [-11.762, 11.762, -0.693], [0.0, 0.0, -0.693], [-7.841, 7.841, -0.693], [-7.841, 11.762, -0.693], [-7.841, 5.881, 0.693], [0.0, 5.881, 0.693], [-3.921, 5.881, 0.693], [-11.762, 13.722, 0.693], [0.0, 1.96, 0.693], [-7.841, 9.802, 0.693], [-11.762, 9.802, 0.693], [-1.96, 5.881, 2.079], [1.96, 1.96, 2.079], [-1.96, 1.96, 2.079], [-9.802, 9.802, 2.079], [-9.802, 13.722, 2.079], [-5.881, 5.881, 2.079], [-5.881, 9.802, 2.079], [-1.96, 7.841, 3.465], [1.96, 3.921, 3.465], [-1.96, 3.921, 3.465], [-9.802, 11.762, 3.465], [-13.722, 11.762, 3.465], [-5.881, 7.841, 3.465], [-9.802, 7.841, 3.465], [0.0, 3.921, 4.852], [-11.762, 11.762, 4.852], [0.0, 0.0, 4.852], [-7.841, 7.841, 4.852], [-7.841, 11.762, 4.852], [-3.921, 3.921, 4.852], [-3.921, 7.841, 4.852], [-0.024, 5.873, 6.256], [-11.684, 13.724, 6.287], [0.102, 1.965, 6.254], [-7.848, 9.804, 6.19], [-11.829, 9.826, 6.238], [-4.002, 5.854, 6.249], [-7.81, 5.873, 6.217], [-9.878, 9.956, 7.571], [-5.826, 9.723, 7.586], [-2.047, 5.72, 7.625], [-1.898, 1.956, 7.601], [-5.956, 5.793, 7.706], [-9.752, 13.957, 7.757], [-13.612, 13.757, 7.737], [-2.365, 7.677, 8.992], [-9.801, 7.904, 9.034], [-7.861, 9.897, 9.116], [2.286, 3.956, 9.08], [-9.703, 12.023, 9.158], [-1.96, 3.85, 9.109], [-6.068, 7.704, 9.159], [-13.66, 11.936, 9.397], [0.228, 5.537, 9.857], [0.122, 2.239, 9.959], [-4.239, 7.381, 10.653], [-7.678, 12.134, 10.703], [-8.028, 7.734, 10.752], [-11.424, 12.502, 10.759], [-1.183, 7.303, 10.984], [-2.874, 4.795, 11.65], [3.206, 3.415, 11.668], [-13.055, 10.537, 11.736], [-5.993, 9.622, 11.747], [-9.631, 10.263, 11.751], [-6.507, 5.454, 11.78], [0.212, 3.949, 12.295], [-1.846, 2.084, 13.29], [1.386, 1.466, 13.29], [-4.504, 7.237, 13.357], [-10.996, 12.653, 13.397], [-7.516, 12.134, 13.377], [-8.024, 7.751, 13.436], [-1.167, 6.661, 13.426], [-3.171, 3.952, 13.922], [-3.047, 5.366, 13.935], [-12.882, 11.426, 13.954], [3.447, 4.152, 13.94], [-12.455, 14.508, 13.933], [-5.978, 10.389, 13.974], [-6.089, 8.961, 13.979], [-9.413, 10.917, 13.975], [-9.566, 9.494, 13.975], [-12.971, 9.997, 13.988], [-2.698, 8.496, 13.996], [-6.413, 5.988, 14.014], [0.259, 4.746, 14.122], [-0.022, 3.329, 14.148], [-2.928, 6.921, 15.59], [0.455, 6.325, 15.605], [-6.119, 7.439, 15.588], [-9.069, 12.415, 15.589], [-9.869, 8.015, 15.593], [-12.746, 12.997, 15.577], [-0.16, 1.765, 15.601], [-4.843, 4.934, 15.587], [-1.563, 4.363, 15.627], [-4.321, 9.485, 15.583], [-11.164, 10.532, 15.582], [-7.758, 9.881, 15.586], [-14.571, 10.963, 15.574], [1.788, 3.765, 15.632], [-3.13, 5.349, 17.189], [0.207, 4.762, 17.189], [-6.458, 5.923, 17.142], [-9.347, 10.93, 17.144], [-5.972, 10.398, 17.158], [-12.765, 11.479, 17.151], [3.529, 4.171, 17.191], [-2.737, 8.428, 17.141], [-3.322, 3.924, 17.184], [-6.108, 8.978, 17.159], [-12.921, 10.058, 17.16], [-9.549, 9.516, 17.149], [-12.366, 14.512, 17.193], [0.002, 3.34, 17.185], [-4.608, 7.168, 17.917], [-1.271, 6.583, 17.922], [-7.999, 7.728, 17.874], [-10.874, 12.744, 17.892], [-7.485, 12.194, 17.92], [1.454, 1.51, 17.944], [-1.859, 2.088, 17.936], [-3.265, 4.623, 19.417], [0.089, 4.044, 19.398], [-6.594, 5.207, 19.356], [-9.427, 10.237, 19.368], [-6.029, 9.689, 19.4], [-12.796, 10.782, 19.398], [3.429, 3.471, 19.426], [-1.224, 7.288, 20.154], [-1.771, 2.782, 20.163], [-4.524, 7.869, 20.137], [-11.284, 8.998, 20.142], [-7.904, 8.442, 20.11], [-10.745, 13.46, 20.149], [1.557, 2.225, 20.182], [-4.748, 6.443, 20.137], [-1.398, 5.86, 20.146], [-8.069, 7.015, 20.123], [-10.92, 12.046, 20.147], [-7.561, 11.503, 20.143], [-14.286, 12.569, 20.181], [1.943, 5.287, 20.163], [-5.126, 4.928, 21.703], [-1.47, 4.273, 21.71], [-4.148, 9.386, 21.688], [-11.038, 10.535, 21.718], [-7.832, 10.022, 21.678], [-14.423, 11.057, 21.755], [1.647, 3.764, 21.743], [-3.003, 6.795, 21.705], [0.342, 6.305, 21.716], [-6.285, 7.521, 21.691], [-9.122, 12.524, 21.74], [-9.658, 7.996, 21.682], [-12.506, 13.038, 21.768], [-0.222, 1.745, 21.76]]}, "structure_relaxed_in_r2scan": {"lattice_angstrom": [[3.921, 3.921, 0.0], [-15.682, 11.762, 0.0], [-4.566, 5.582, 37.084]], "species": ["C", "C", "C", "C", "C", "C", "C", "C", "C", "C", "C", "C", "C", "C", "Sc", "Sc", "Sc", "Sc", "Sc", "Sc", "Sc", "Sc", "Sc", "Sc", "Sc", "Sc", "Sc", "Sc", "Ge", "Ge", "Ge", "Ge", "Ge", "Ge", "Si", "Si", "Si", "Si", "Si", "Si", "Si", "Sc", "Ge", "Ge", "Ge", "Ge", "Ge", "Ge", "Ge", "Si", "Si", "Si", "Si", "Si", "Si", "Si", "Ge", "Ge", "Ge", "Ge", "Ge", "Ge", "Ge", "Si", "Si", "Si", "Si", "Si", "Si", "Si", "Ge", "Ge", "Ge", "Ge", "Ge", "Ge", "Ge", "Si", "Si", "Si", "Si", "Si", "Si", "Si", "Ge", "Ge", "Ge", "Ge", "Ge", "Ge", "Ge", "Si", "Si", "Si", "Si", "Si", "Si", "Si", "Ge", "Ge", "Ge", "Ge", "Ge", "Ge", "Ge", "Si", "Si", "Si", "Si", "Si", "Si", "Si", "Ge", "Ge", "Ge", "Ge", "Ge", "Ge", "Ge", "Si", "Si", "Si", "Si", "Si", "Si", "Si", "Ge", "Ge", "Sc", "Ge", "Ge", "Ge", "Ge", "Ge", "Sc", "Sc", "Si", "Si", "Si", "Si", "Si", "Sc", "Sc", "Sc", "Sc", "Sc", "Sc", "Si", "Sc", "Sc", "Sc", "Sc", "Sc", "Sc", "Sc", "C", "C", "C", "C", "C", "C", "C", "C", "C", "C", "C", "C", "C", "C", "Ru", "Ru", "Ru", "Ru", "Ru", "Ru", "Ru", "Sc", "Sc", "Sc", "Sc", "Sc", "Sc", "Sc", "C", "C", "C", "C", "C", "C", "C", "C", "C", "C", "C", "C", "C", "C", "Sc", "Sc", "Sc", "Sc", "Sc", "Sc", "Sc", "Sc", "Sc", "Sc", "Sc", "Sc", "Sc", "Sc", "C", "C", "C", "C", "C", "C", "C", "C", "C", "C", "C", "C", "C", "C", "Ru", "Ru", "Ru", "Ru", "Ru", "Ru", "Ru", "Sc", "Sc", "Sc", "Sc", "Sc", "Sc", "Sc"], "cartesian_positions_angstrom": [[0.132, 2.374, -13.805], [-0.127, 0.971, -13.814], [-9.174, 11.567, -13.782], [-2.672, 7.463, -13.82], [-2.781, 6.037, -13.851], [-8.988, 12.988, -13.804], [-3.14, 3.013, -13.855], [-12.531, 12.124, -13.808], [-6.081, 8.01, -13.745], [-9.654, 7.11, -13.726], [0.627, 5.523, -13.826], [-6.236, 6.59, -13.755], [-12.394, 13.539, -13.789], [-9.481, 8.521, -13.721], [-14.426, 10.829, -13.282], [-1.25, 4.311, -13.341], [-4.681, 4.821, -13.303], [-4.161, 9.22, -13.169], [-7.616, 9.796, -13.188], [-11.064, 10.298, -13.24], [1.946, 3.649, -13.151], [0.016, 1.638, -11.617], [-2.575, 6.703, -11.611], [-9.268, 12.301, -11.583], [-3.002, 2.482, -11.6], [-6.075, 7.285, -11.529], [-9.618, 7.817, -11.474], [-12.643, 12.706, -11.557], [-10.996, 14.62, -10.733], [-0.672, 4.362, -10.78], [-4.569, 4.872, -10.632], [-4.071, 9.414, -10.478], [-7.734, 9.808, -10.508], [-11.392, 10.143, -10.505], [-1.379, 1.794, -9.166], [-2.522, 4.957, -9.446], [1.248, 1.903, -9.158], [-9.498, 13.884, -9.051], [-6.108, 5.692, -8.97], [-5.895, 9.757, -8.996], [-9.602, 9.857, -8.997], [-0.235, 5.939, -8.54], [1.939, 3.792, -7.783], [-2.059, 7.682, -7.588], [-1.969, 3.639, -7.543], [-9.725, 11.86, -7.665], [-5.89, 7.756, -7.663], [-9.758, 7.848, -7.641], [-13.714, 11.869, -7.641], [-7.805, 11.776, -6.243], [-3.955, 7.818, -6.213], [-7.819, 7.83, -6.239], [0.051, 3.942, -6.25], [-3.988, 3.917, -6.186], [-11.738, 11.808, -6.267], [-0.038, -0.047, -6.28], [-11.762, 9.802, -4.852], [-7.841, 5.881, -4.852], [-7.841, 9.802, -4.852], [0.0, 5.881, -4.852], [-3.921, 5.881, -4.852], [-11.762, 13.722, -4.852], [0.0, 1.96, -4.852], [-5.881, 9.802, -3.465], [-1.96, 5.881, -3.465], [-5.881, 5.881, -3.465], [1.96, 1.96, -3.465], [-1.96, 1.96, -3.465], [-9.802, 9.802, -3.465], [-9.802, 13.722, -3.465], [-9.802, 7.841, -2.079], [-1.96, 7.841, -2.079], [-5.881, 7.841, -2.079], [1.96, 3.921, -2.079], [-1.96, 3.921, -2.079], [-9.802, 11.762, -2.079], [-13.722, 11.762, -2.079], [-3.921, 7.841, -0.693], [0.0, 3.921, -0.693], [-3.921, 3.921, -0.693], [-11.762, 11.762, -0.693], [0.0, 0.0, -0.693], [-7.841, 7.841, -0.693], [-7.841, 11.762, -0.693], [-7.841, 5.881, 0.693], [0.0, 5.881, 0.693], [-3.921, 5.881, 0.693], [-11.762, 13.722, 0.693], [0.0, 1.96, 0.693], [-7.841, 9.802, 0.693], [-11.762, 9.802, 0.693], [-1.96, 5.881, 2.079], [1.96, 1.96, 2.079], [-1.96, 1.96, 2.079], [-9.802, 9.802, 2.079], [-9.802, 13.722, 2.079], [-5.881, 5.881, 2.079], [-5.881, 9.802, 2.079], [-1.96, 7.841, 3.465], [1.96, 3.921, 3.465], [-1.96, 3.921, 3.465], [-9.802, 11.762, 3.465], [-13.722, 11.762, 3.465], [-5.881, 7.841, 3.465], [-9.802, 7.841, 3.465], [0.0, 3.921, 4.852], [-11.762, 11.762, 4.852], [0.0, 0.0, 4.852], [-7.841, 7.841, 4.852], [-7.841, 11.762, 4.852], [-3.921, 3.921, 4.852], [-3.921, 7.841, 4.852], [-0.003, 5.893, 6.27], [-11.716, 13.699, 6.248], [0.087, 1.97, 6.252], [-7.862, 9.796, 6.16], [-11.842, 9.819, 6.225], [-3.969, 5.864, 6.248], [-7.804, 5.886, 6.204], [-9.867, 9.906, 7.54], [-5.846, 9.77, 7.523], [-2.024, 5.798, 7.629], [-1.873, 1.997, 7.634], [-5.946, 5.847, 7.688], [-9.798, 13.924, 7.704], [-13.618, 13.732, 7.707], [-2.36, 7.749, 9.016], [-9.758, 7.95, 9.137], [-7.859, 10.045, 9.098], [2.484, 3.931, 9.039], [-9.711, 12.065, 9.227], [-1.77, 3.945, 9.121], [-6.012, 7.814, 9.091], [-13.684, 11.86, 9.333], [0.552, 5.5, 10.057], [0.252, 2.295, 10.086], [-4.248, 7.469, 10.66], [-7.636, 12.33, 10.714], [-7.91, 7.851, 10.702], [-11.35, 12.718, 10.826], [-1.028, 7.325, 10.9], [-2.776, 4.831, 11.67], [3.288, 3.576, 11.725], [-12.98, 10.816, 11.801], [-5.952, 9.772, 11.691], [-9.55, 10.472, 11.739], [-6.402, 5.466, 11.755], [0.298, 4.016, 12.34], [-1.764, 2.183, 13.316], [1.501, 1.605, 13.409], [-4.471, 7.32, 13.371], [-10.866, 12.84, 13.44], [-7.412, 12.301, 13.38], [-7.93, 7.853, 13.378], [-1.118, 6.773, 13.388], [-3.122, 4.049, 13.941], [-2.958, 5.46, 13.936], [-12.733, 11.58, 14.012], [3.536, 4.298, 14.017], [-12.341, 14.658, 14.008], [-5.874, 10.512, 13.953], [-6.061, 9.107, 13.951], [-9.295, 11.069, 13.977], [-9.478, 9.656, 13.958], [-12.862, 10.155, 14.027], [-2.647, 8.572, 13.974], [-6.379, 6.071, 13.983], [0.341, 4.854, 14.159], [0.065, 3.441, 14.186], [-2.745, 7.003, 15.541], [0.55, 6.426, 15.582], [-6.286, 7.58, 15.526], [-8.977, 12.569, 15.584], [-9.682, 8.123, 15.543], [-12.505, 13.114, 15.6], [-0.248, 1.911, 15.617], [-4.785, 5.092, 15.555], [-1.491, 4.481, 15.635], [-4.278, 9.51, 15.559], [-11.032, 10.661, 15.596], [-7.678, 10.057, 15.575], [-14.439, 11.139, 15.626], [1.847, 3.827, 15.679], [-3.06, 5.472, 17.135], [0.274, 4.874, 17.197], [-6.4, 6.046, 17.088], [-9.227, 11.061, 17.148], [-5.857, 10.525, 17.107], [-12.618, 11.6, 17.159], [3.609, 4.313, 17.189], [-2.688, 8.532, 17.085], [-3.27, 4.036, 17.142], [-6.069, 9.094, 17.109], [-12.811, 10.168, 17.152], [-9.448, 9.639, 17.147], [-12.267, 14.632, 17.188], [0.046, 3.446, 17.197], [-4.549, 7.284, 17.84], [-1.208, 6.699, 17.896], [-7.917, 7.853, 17.866], [-10.751, 12.86, 17.919], [-7.368, 12.324, 17.914], [1.552, 1.624, 17.946], [-1.805, 2.189, 17.958], [-3.212, 4.738, 19.355], [0.148, 4.153, 19.419], [-6.52, 5.325, 19.305], [-9.314, 10.355, 19.381], [-5.927, 9.817, 19.327], [-12.708, 10.891, 19.382], [3.525, 3.598, 19.406], [-1.162, 7.396, 20.112], [-1.726, 2.904, 20.162], [-4.434, 7.983, 20.07], [-11.178, 9.139, 20.137], [-7.778, 8.567, 20.089], [-10.639, 13.583, 20.154], [1.669, 2.354, 20.172], [-4.679, 6.564, 20.071], [-1.36, 5.966, 20.115], [-7.969, 7.135, 20.089], [-10.858, 12.157, 20.151], [-7.444, 11.622, 20.121], [-14.218, 12.685, 20.176], [2.0, 5.385, 20.172], [-4.968, 5.015, 21.664], [-1.678, 4.436, 21.682], [-4.136, 9.517, 21.645], [-11.129, 10.661, 21.716], [-7.486, 10.091, 21.646], [-14.357, 11.177, 21.751], [1.902, 3.861, 21.753], [-2.945, 6.961, 21.664], [0.37, 6.335, 21.682], [-6.176, 7.58, 21.645], [-9.05, 12.548, 21.675], [-9.528, 8.198, 21.64], [-12.422, 13.147, 21.724], [-0.13, 1.95, 21.704]]}}, {"contact_face": "(001)", "contact_strains_percent": [4.7, -1.4], "area_angstrom2": 92.2, "formula": "C48Ge54Ru12Sc51Si54", "electron_barrier_eV": 0.43, "hole_barrier_eV": 0.6, "interface_energy_J_per_m2": 0.15, "rough_electron_barriers_at_the_semiconductors_upper_and_lower_faces_from_the_field_in_its_middle_eV": [0.58, 0.28], "depth_of_the_deepest_atom_whose_bonding_differs_from_the_bulks_angstrom": 4.2, "k_mesh": [6, 2, 1], "largest_force_eV_per_angstrom": 0.113, "relaxation_settled": true, "thickest_mixed_layer_angstrom": 2.1, "contact_atoms": 111, "contact_atoms_over_3.6_angstrom_from_the_semiconductors": 84, "structure_from_the_learned_potential": {"lattice_angstrom": [[3.921, 3.921, 0.0], [-11.762, 11.762, 0.0], [-2.299, 4.769, 40.251]], "species": ["C", "C", "C", "C", "C", "C", "C", "C", "C", "C", "C", "C", "Sc", "Sc", "Sc", "Sc", "Sc", "Sc", "Sc", "Sc", "Sc", "Sc", "Sc", "Sc", "Ge", "Ge", "Ge", "Ge", "Ge", "Ge", "Si", "Si", "Si", "Si", "Si", "Sc", "Si", "Sc", "Ge", "Ge", "Ge", "Ge", "Ge", "Ge", "Si", "Si", "Si", "Si", "Si", "Si", "Ge", "Ge", "Ge", "Ge", "Ge", "Ge", "Si", "Si", "Si", "Si", "Si", "Si", "Ge", "Ge", "Ge", "Ge", "Ge", "Ge", "Si", "Si", "Si", "Si", "Si", "Si", "Ge", "Ge", "Ge", "Ge", "Ge", "Ge", "Si", "Si", "Si", "Si", "Si", "Si", "Ge", "Ge", "Ge", "Ge", "Ge", "Ge", "Si", "Si", "Si", "Si", "Si", "Si", "Ge", "Ge", "Ge", "Ge", "Ge", "Ge", "Si", "Si", "Si", "Si", "Si", "Si", "Ge", "Ge", "Ge", "Ge", "Ge", "Ge", "Si", "Si", "Si", "Si", "Si", "Si", "Ge", "Ge", "Ge", "Ge", "Ge", "Ge", "Si", "Sc", "Si", "Si", "Si", "Si", "Si", "Sc", "Sc", "Sc", "Sc", "Sc", "Sc", "Sc", "Sc", "Sc", "Sc", "Sc", "Sc", "C", "C", "C", "C", "C", "C", "C", "C", "C", "C", "C", "C", "Ru", "Ru", "Ru", "Ru", "Ru", "Ru", "Sc", "Sc", "Sc", "Sc", "Sc", "Sc", "C", "C", "C", "C", "C", "C", "C", "C", "C", "C", "C", "C", "Sc", "Sc", "Sc", "Sc", "Sc", "Sc", "Sc", "Sc", "Sc", "Sc", "Sc", "Sc", "C", "C", "C", "C", "C", "C", "C", "C", "C", "C", "C", "C", "Ru", "Ru", "Ru", "Ru", "Ru", "Ru", "Sc", "Sc", "Sc", "Sc", "Sc", "Sc"], "cartesian_positions_angstrom": [[-2.64, 9.613, -16.917], [3.33, 3.78, -16.896], [-6.364, 7.113, -16.913], [-0.407, 1.293, -16.858], [-8.858, 12.436, -16.884], [-5.647, 11.75, -16.896], [-3.31, 5.066, -16.81], [-5.85, 10.343, -16.88], [-3.094, 6.487, -16.827], [-9.012, 11.025, -16.873], [0.008, 4.429, -16.786], [0.203, 5.857, -16.782], [-4.538, 8.373, -16.395], [-6.958, 13.704, -16.39], [-7.713, 9.089, -16.37], [1.46, 2.551, -16.316], [-1.855, 3.183, -16.237], [-1.246, 7.717, -16.23], [-2.698, 10.246, -14.728], [-0.381, 0.446, -14.702], [-3.357, 5.843, -14.607], [0.082, 5.128, -14.568], [-5.708, 11.1, -14.612], [-8.702, 11.88, -14.572], [-4.922, 8.322, -13.788], [-6.528, 13.877, -13.768], [-7.406, 8.885, -13.675], [1.363, 2.45, -13.604], [-2.025, 3.445, -13.5], [-1.604, 7.803, -13.472], [-8.362, 14.481, -12.4], [-7.236, 11.34, -12.177], [-0.133, 3.654, -11.97], [-3.557, 7.855, -11.959], [-3.771, 3.848, -11.888], [2.142, 5.108, -11.901], [-4.702, 11.621, -11.832], [-9.975, 11.757, -11.541], [-3.835, 5.886, -10.548], [-7.922, 9.634, -10.536], [-3.888, 9.75, -10.519], [-0.042, 5.833, -10.407], [-7.84, 13.348, -10.376], [0.121, 1.907, -10.258], [-5.837, 5.926, -9.132], [-5.905, 9.705, -9.13], [-9.797, 9.863, -9.047], [-1.976, 5.904, -9.028], [-1.948, 1.96, -8.984], [-9.721, 13.774, -8.906], [-5.882, 11.724, -7.728], [-1.955, 7.895, -7.68], [-5.872, 7.824, -7.648], [-1.973, 3.95, -7.631], [-9.822, 11.778, -7.578], [1.973, 3.97, -7.551], [-7.856, 7.832, -6.275], [-7.812, 11.755, -6.257], [-0.018, 7.849, -6.251], [-3.912, 7.848, -6.258], [0.001, 0.005, -6.194], [-0.019, 3.922, -6.23], [-7.841, 9.802, -4.852], [-7.841, 13.722, -4.852], [-3.921, 5.881, -4.852], [-3.921, 9.802, -4.852], [0.0, 1.96, -4.852], [0.0, 5.881, -4.852], [-5.881, 5.881, -3.465], [-5.881, 9.802, -3.465], [1.96, 5.881, -3.465], [-1.96, 5.881, -3.465], [-9.802, 9.802, -3.465], [1.96, 1.96, -3.465], [-5.881, 7.841, -2.079], [-5.881, 11.762, -2.079], [-1.96, 3.921, -2.079], [-1.96, 7.841, -2.079], [-9.802, 11.762, -2.079], [1.96, 3.921, -2.079], [0.0, 7.841, -0.693], [-3.921, 7.841, -0.693], [0.0, 0.0, -0.693], [0.0, 3.921, -0.693], [-3.921, 11.762, -0.693], [-7.841, 11.762, -0.693], [-3.921, 5.881, 0.693], [-3.921, 9.802, 0.693], [0.0, 1.96, 0.693], [0.0, 5.881, 0.693], [-7.841, 9.802, 0.693], [-7.841, 13.722, 0.693], [1.96, 5.881, 2.079], [-1.96, 5.881, 2.079], [-9.802, 9.802, 2.079], [1.96, 1.96, 2.079], [-5.881, 5.881, 2.079], [-5.881, 9.802, 2.079], [-1.96, 3.921, 3.465], [-1.96, 7.841, 3.465], [-9.802, 11.762, 3.465], [1.96, 3.921, 3.465], [-5.881, 7.841, 3.465], [-5.881, 11.762, 3.465], [0.0, 0.0, 4.852], [0.0, 3.921, 4.852], [-3.921, 11.762, 4.852], [-7.841, 11.762, 4.852], [0.0, 7.841, 4.852], [-3.921, 7.841, 4.852], [0.012, 1.961, 6.229], [0.018, 5.887, 6.248], [-7.9, 9.772, 6.286], [-7.888, 13.709, 6.271], [-3.869, 5.891, 6.183], [-3.877, 9.821, 6.267], [-5.747, 5.944, 7.643], [-5.888, 9.844, 7.624], [-1.918, 2.009, 7.628], [-1.979, 5.93, 7.671], [1.907, 1.979, 7.694], [-5.98, 13.666, 7.728], [-0.751, 7.85, 8.894], [1.916, 4.002, 9.057], [-10.057, 11.748, 9.064], [-1.895, 3.976, 9.079], [-6.247, 11.659, 9.166], [-5.443, 8.113, 9.193], [-3.124, 7.143, 9.505], [-2.371, 9.728, 10.227], [-8.319, 11.362, 10.643], [3.763, 3.991, 10.629], [0.156, 4.489, 10.651], [-3.527, 5.303, 10.964], [-4.898, 10.636, 10.936], [1.763, 2.073, 11.61], [-1.728, 2.734, 11.68], [-7.224, 8.774, 11.747], [-6.536, 13.174, 11.718], [-1.172, 7.095, 11.771], [-4.261, 7.942, 11.947], [3.717, 4.029, 13.313], [0.382, 4.61, 13.339], [-2.186, 9.869, 13.415], [-8.643, 11.278, 13.353], [-2.929, 5.239, 13.524], [-5.362, 10.639, 13.5], [-10.104, 13.12, 13.883], [1.852, 2.773, 13.883], [-1.492, 3.384, 13.945], [-1.672, 1.967, 13.93], [-6.792, 12.507, 13.961], [-7.416, 7.945, 14.011], [-0.852, 7.917, 14.019], [-6.59, 13.923, 13.945], [-7.25, 9.355, 14.012], [-1.044, 6.511, 14.035], [-4.04, 8.646, 14.113], [-4.281, 7.234, 14.122], [-1.175, 4.957, 15.624], [2.056, 4.34, 15.556], [-4.545, 5.657, 15.679], [-7.091, 10.932, 15.626], [-3.74, 10.232, 15.675], [-10.311, 11.554, 15.561], [0.743, 6.926, 15.615], [0.107, 2.369, 15.538], [-2.524, 7.586, 15.679], [-5.097, 12.881, 15.619], [-5.771, 8.302, 15.681], [-8.374, 13.528, 15.545], [-1.401, 3.405, 17.169], [1.852, 2.775, 17.138], [-0.759, 7.987, 17.22], [-7.299, 9.329, 17.224], [-4.025, 8.658, 17.253], [-6.643, 13.901, 17.17], [-0.984, 6.566, 17.22], [-1.625, 1.991, 17.165], [-4.266, 7.238, 17.256], [-6.869, 12.487, 17.177], [-7.528, 7.908, 17.225], [-10.123, 13.122, 17.138], [-2.836, 5.329, 17.957], [0.442, 4.673, 17.918], [-2.185, 9.907, 18.001], [-8.714, 11.22, 17.923], [-5.445, 10.563, 17.963], [3.706, 4.028, 17.89], [-1.513, 2.713, 19.394], [1.749, 2.067, 19.367], [-0.87, 7.287, 19.438], [-7.407, 8.603, 19.445], [-4.148, 7.947, 19.473], [-6.751, 13.179, 19.402], [0.565, 5.393, 20.145], [-0.091, 0.819, 20.12], [-2.724, 6.051, 20.191], [-5.332, 11.256, 20.192], [-6.004, 6.698, 20.227], [-8.599, 11.921, 20.148], [-2.938, 4.637, 20.184], [0.34, 3.974, 20.146], [-2.298, 9.202, 20.227], [-8.828, 10.502, 20.155], [-5.555, 9.842, 20.2], [-8.169, 15.081, 20.125], [0.79, 7.0, 21.72], [0.17, 2.412, 21.688], [-2.504, 7.631, 21.784], [-5.104, 12.824, 21.738], [-5.796, 8.27, 21.802], [-8.421, 13.504, 21.691], [-1.159, 5.038, 21.753], [2.106, 4.384, 21.717], [-4.469, 5.677, 21.818], [-7.091, 10.865, 21.769], [-3.83, 10.224, 21.836], [-10.359, 11.531, 21.72]]}, "structure_relaxed_in_r2scan": {"lattice_angstrom": [[3.921, 3.921, 0.0], [-11.762, 11.762, 0.0], [-2.403, 4.932, 40.126]], "species": ["C", "C", "C", "C", "C", "C", "C", "C", "C", "C", "C", "C", "Sc", "Sc", "Sc", "Sc", "Sc", "Sc", "Sc", "Sc", "Sc", "Sc", "Sc", "Sc", "Ge", "Ge", "Ge", "Ge", "Ge", "Ge", "Si", "Si", "Si", "Si", "Si", "Sc", "Si", "Sc", "Ge", "Ge", "Ge", "Ge", "Ge", "Ge", "Si", "Si", "Si", "Si", "Si", "Si", "Ge", "Ge", "Ge", "Ge", "Ge", "Ge", "Si", "Si", "Si", "Si", "Si", "Si", "Ge", "Ge", "Ge", "Ge", "Ge", "Ge", "Si", "Si", "Si", "Si", "Si", "Si", "Ge", "Ge", "Ge", "Ge", "Ge", "Ge", "Si", "Si", "Si", "Si", "Si", "Si", "Ge", "Ge", "Ge", "Ge", "Ge", "Ge", "Si", "Si", "Si", "Si", "Si", "Si", "Ge", "Ge", "Ge", "Ge", "Ge", "Ge", "Si", "Si", "Si", "Si", "Si", "Si", "Ge", "Ge", "Ge", "Ge", "Ge", "Ge", "Si", "Si", "Si", "Si", "Si", "Si", "Ge", "Ge", "Ge", "Ge", "Ge", "Ge", "Si", "Sc", "Si", "Si", "Si", "Si", "Si", "Sc", "Sc", "Sc", "Sc", "Sc", "Sc", "Sc", "Sc", "Sc", "Sc", "Sc", "Sc", "C", "C", "C", "C", "C", "C", "C", "C", "C", "C", "C", "C", "Ru", "Ru", "Ru", "Ru", "Ru", "Ru", "Sc", "Sc", "Sc", "Sc", "Sc", "Sc", "C", "C", "C", "C", "C", "C", "C", "C", "C", "C", "C", "C", "Sc", "Sc", "Sc", "Sc", "Sc", "Sc", "Sc", "Sc", "Sc", "Sc", "Sc", "Sc", "C", "C", "C", "C", "C", "C", "C", "C", "C", "C", "C", "C", "Ru", "Ru", "Ru", "Ru", "Ru", "Ru", "Sc", "Sc", "Sc", "Sc", "Sc", "Sc"], "cartesian_positions_angstrom": [[-2.596, 9.519, -16.895], [3.378, 3.665, -16.903], [-6.293, 7.019, -16.887], [-0.328, 1.171, -16.86], [-8.773, 12.329, -16.894], [-5.593, 11.648, -16.87], [-3.277, 4.978, -16.795], [-5.818, 10.242, -16.852], [-3.025, 6.387, -16.812], [-8.985, 10.924, -16.867], [0.039, 4.339, -16.778], [0.248, 5.762, -16.78], [-4.484, 8.284, -16.357], [-6.908, 13.594, -16.37], [-7.664, 8.974, -16.34], [1.514, 2.455, -16.308], [-1.794, 3.048, -16.184], [-1.199, 7.631, -16.217], [-2.652, 10.161, -14.723], [-0.277, 0.326, -14.711], [-3.308, 5.732, -14.596], [0.183, 5.016, -14.553], [-5.684, 11.007, -14.618], [-8.692, 11.77, -14.63], [-4.925, 8.218, -13.739], [-6.502, 13.785, -13.731], [-7.443, 8.749, -13.661], [1.348, 2.284, -13.586], [-1.999, 3.487, -13.437], [-1.586, 7.709, -13.449], [-8.369, 14.403, -12.409], [-7.244, 11.339, -12.092], [-0.08, 3.706, -11.928], [-3.542, 7.826, -11.903], [-3.766, 3.888, -11.858], [2.202, 5.092, -12.012], [-4.74, 11.658, -11.759], [-10.039, 11.798, -11.634], [-3.845, 5.877, -10.487], [-7.919, 9.652, -10.465], [-3.89, 9.76, -10.505], [-0.006, 5.835, -10.416], [-7.846, 13.314, -10.366], [0.095, 1.931, -10.264], [-5.85, 5.941, -9.086], [-5.89, 9.694, -9.091], [-9.818, 9.841, -9.013], [-1.945, 5.893, -9.016], [-1.945, 1.968, -8.97], [-9.737, 13.738, -8.906], [-5.892, 11.718, -7.698], [-1.95, 7.884, -7.679], [-5.866, 7.827, -7.608], [-1.961, 3.944, -7.618], [-9.838, 11.763, -7.568], [1.979, 3.954, -7.567], [-7.854, 7.833, -6.26], [-7.83, 11.752, -6.248], [-0.01, 7.85, -6.248], [-3.896, 7.846, -6.247], [-0.008, 0.004, -6.189], [-0.006, 3.919, -6.226], [-7.841, 9.802, -4.852], [-7.841, 13.722, -4.852], [-3.921, 5.881, -4.852], [-3.921, 9.802, -4.852], [0.0, 1.96, -4.852], [0.0, 5.881, -4.852], [-5.881, 5.881, -3.465], [-5.881, 9.802, -3.465], [1.96, 5.881, -3.465], [-1.96, 5.881, -3.465], [-9.802, 9.802, -3.465], [1.96, 1.96, -3.465], [-5.881, 7.841, -2.079], [-5.881, 11.762, -2.079], [-1.96, 3.921, -2.079], [-1.96, 7.841, -2.079], [-9.802, 11.762, -2.079], [1.96, 3.921, -2.079], [0.0, 7.841, -0.693], [-3.921, 7.841, -0.693], [0.0, 0.0, -0.693], [0.0, 3.921, -0.693], [-3.921, 11.762, -0.693], [-7.841, 11.762, -0.693], [-3.921, 5.881, 0.693], [-3.921, 9.802, 0.693], [0.0, 1.96, 0.693], [0.0, 5.881, 0.693], [-7.841, 9.802, 0.693], [-7.841, 13.722, 0.693], [1.96, 5.881, 2.079], [-1.96, 5.881, 2.079], [-9.802, 9.802, 2.079], [1.96, 1.96, 2.079], [-5.881, 5.881, 2.079], [-5.881, 9.802, 2.079], [-1.96, 3.921, 3.465], [-1.96, 7.841, 3.465], [-9.802, 11.762, 3.465], [1.96, 3.921, 3.465], [-5.881, 7.841, 3.465], [-5.881, 11.762, 3.465], [0.0, 0.0, 4.852], [0.0, 3.921, 4.852], [-3.921, 11.762, 4.852], [-7.841, 11.762, 4.852], [0.0, 7.841, 4.852], [-3.921, 7.841, 4.852], [-0.017, 1.964, 6.234], [0.018, 5.868, 6.218], [-7.91, 9.771, 6.274], [-7.899, 13.712, 6.274], [-3.872, 5.896, 6.197], [-3.9, 9.828, 6.249], [-5.788, 6.006, 7.591], [-5.904, 9.859, 7.587], [-1.941, 2.044, 7.645], [-1.926, 5.905, 7.609], [1.886, 1.998, 7.697], [-5.984, 13.677, 7.722], [-1.025, 7.862, 8.78], [1.898, 4.029, 9.077], [-10.045, 11.756, 9.062], [-1.868, 4.018, 9.091], [-6.247, 11.666, 9.13], [-5.613, 8.1, 9.156], [-3.262, 7.229, 9.597], [-2.301, 9.754, 10.288], [-8.298, 11.41, 10.633], [3.774, 4.013, 10.624], [0.138, 4.573, 10.659], [-3.405, 5.276, 10.849], [-4.957, 10.692, 10.935], [1.713, 2.156, 11.625], [-1.756, 2.868, 11.717], [-7.261, 8.725, 11.794], [-6.58, 13.23, 11.736], [-1.202, 7.24, 11.776], [-4.315, 8.067, 11.967], [3.677, 4.111, 13.327], [0.333, 4.73, 13.35], [-2.226, 9.955, 13.436], [-8.67, 11.32, 13.362], [-2.98, 5.338, 13.473], [-5.43, 10.685, 13.501], [-10.152, 13.197, 13.884], [1.834, 2.845, 13.883], [-1.515, 3.479, 13.947], [-1.71, 2.056, 13.929], [-6.858, 12.573, 13.954], [-7.509, 8.007, 14.018], [-0.873, 7.996, 14.004], [-6.615, 13.986, 13.938], [-7.306, 9.416, 14.017], [-1.107, 6.596, 14.024], [-4.082, 8.733, 14.105], [-4.335, 7.311, 14.094], [-1.299, 5.048, 15.576], [2.038, 4.409, 15.498], [-4.575, 5.719, 15.644], [-7.093, 10.984, 15.592], [-3.832, 10.31, 15.655], [-10.364, 11.629, 15.503], [0.681, 6.994, 15.581], [0.061, 2.465, 15.518], [-2.582, 7.667, 15.635], [-5.138, 12.951, 15.593], [-5.819, 8.354, 15.64], [-8.408, 13.587, 15.526], [-1.452, 3.478, 17.109], [1.83, 2.852, 17.076], [-0.811, 8.052, 17.173], [-7.335, 9.407, 17.18], [-4.072, 8.723, 17.207], [-6.671, 13.986, 17.115], [-1.052, 6.623, 17.167], [-1.691, 2.049, 17.101], [-4.326, 7.299, 17.205], [-6.919, 12.558, 17.126], [-7.568, 7.977, 17.187], [-10.182, 13.185, 17.077], [-2.893, 5.395, 17.915], [0.388, 4.745, 17.857], [-2.237, 9.972, 17.96], [-8.755, 11.29, 17.875], [-5.489, 10.631, 17.93], [3.662, 4.1, 17.834], [-1.559, 2.783, 19.323], [1.701, 2.141, 19.296], [-0.919, 7.351, 19.383], [-7.459, 8.673, 19.395], [-4.202, 8.011, 19.42], [-6.802, 13.252, 19.341], [0.53, 5.463, 20.076], [-0.126, 0.887, 20.059], [-2.762, 6.13, 20.136], [-5.381, 11.329, 20.141], [-6.04, 6.77, 20.176], [-8.649, 11.993, 20.093], [-3.0, 4.701, 20.122], [0.291, 4.034, 20.074], [-2.37, 9.262, 20.173], [-8.891, 10.568, 20.096], [-5.627, 9.901, 20.151], [-8.22, 15.146, 20.064], [0.791, 7.041, 21.641], [0.117, 2.47, 21.619], [-2.593, 7.699, 21.727], [-5.194, 12.897, 21.676], [-5.853, 8.333, 21.753], [-8.473, 13.567, 21.632], [-1.203, 5.11, 21.657], [2.056, 4.439, 21.629], [-4.523, 5.721, 21.712], [-7.153, 10.933, 21.687], [-3.888, 10.29, 21.741], [-10.412, 11.596, 21.646]]}}, {"contact_face": "(001)", "contact_strains_percent": [5.9, -2.5], "area_angstrom2": 92.2, "formula": "C48Ge54Ru12Sc51Si48", "electron_barrier_eV": 0.42, "hole_barrier_eV": 0.62, "interface_energy_J_per_m2": 0.01, "rough_electron_barriers_at_the_semiconductors_upper_and_lower_faces_from_the_field_in_its_middle_eV": [0.15, 0.69], "k_mesh": [4, 2, 1], "largest_force_eV_per_angstrom": 0.11, "relaxation_settled": true, "thickest_mixed_layer_angstrom": 2.4, "contact_atoms": 111, "contact_atoms_over_3.6_angstrom_from_the_semiconductors": 85, "structure_from_the_learned_potential": {"lattice_angstrom": [[7.841, 0.0, 0.0], [0.0, 11.762, 0.0], [-1.886, 3.435, 39.247]], "species": ["C", "C", "C", "C", "C", "C", "C", "C", "C", "C", "C", "C", "Sc", "Sc", "Sc", "Sc", "Sc", "Sc", "Sc", "Sc", "Sc", "Sc", "Sc", "Sc", "Ge", "Ge", "Ge", "Ge", "Ge", "Sc", "Ge", "Si", "Si", "Si", "Si", "Si", "Si", "Ge", "Ge", "Ge", "Ge", "Ge", "Ge", "Si", "Si", "Si", "Si", "Si", "Si", "Ge", "Ge", "Ge", "Ge", "Ge", "Ge", "Si", "Si", "Si", "Si", "Si", "Si", "Ge", "Ge", "Ge", "Ge", "Ge", "Ge", "Si", "Si", "Si", "Si", "Si", "Si", "Ge", "Ge", "Ge", "Ge", "Ge", "Ge", "Si", "Si", "Si", "Si", "Si", "Si", "Ge", "Ge", "Ge", "Ge", "Ge", "Ge", "Si", "Si", "Si", "Si", "Si", "Si", "Ge", "Ge", "Ge", "Ge", "Ge", "Ge", "Si", "Si", "Si", "Si", "Si", "Si", "Ge", "Ge", "Ge", "Ge", "Ge", "Ge", "Sc", "Si", "Si", "Si", "Sc", "Si", "Si", "Si", "Ge", "Ge", "Ge", "Ge", "Ge", "Ge", "Sc", "Sc", "Sc", "Sc", "Sc", "Sc", "Sc", "Sc", "Sc", "Sc", "Sc", "Sc", "C", "C", "C", "C", "C", "C", "C", "C", "C", "C", "C", "C", "Ru", "Ru", "Ru", "Ru", "Ru", "Ru", "Sc", "Sc", "Sc", "Sc", "Sc", "Sc", "C", "C", "C", "C", "C", "C", "C", "C", "C", "C", "C", "C", "Sc", "Sc", "Sc", "Sc", "Sc", "Sc", "Sc", "Sc", "Sc", "Sc", "Sc", "Sc", "C", "C", "C", "C", "C", "C", "C", "C", "C", "C", "C", "C", "Ru", "Ru", "Ru", "Ru", "Ru", "Ru", "Sc", "Sc", "Sc", "Sc", "Sc", "Sc"], "cartesian_positions_angstrom": [[1.863, 3.611, -14.264], [1.056, 2.426, -14.252], [1.047, 8.31, -14.239], [6.265, 10.252, -14.242], [7.097, 11.444, -14.235], [1.871, 9.498, -14.222], [4.459, 7.568, -14.21], [6.304, 4.346, -14.219], [3.674, 6.365, -14.209], [4.469, 1.674, -14.207], [7.085, 5.54, -14.208], [3.706, 0.467, -14.17], [4.07, 4.02, -13.73], [6.684, 7.884, -13.703], [6.695, 2.025, -13.681], [1.446, 5.96, -13.688], [4.048, 9.913, -13.605], [1.473, 0.108, -13.627], [6.578, 10.886, -12.08], [1.493, 8.803, -12.066], [1.502, 3.029, -12.045], [4.154, 6.956, -12.001], [6.679, 4.837, -11.948], [4.12, 1.265, -11.914], [1.733, 5.802, -11.06], [6.91, 7.464, -11.062], [3.917, 4.25, -11.055], [6.888, 1.84, -11.001], [3.83, 10.074, -10.785], [1.374, 0.291, -10.275], [7.755, 9.595, -10.007], [3.053, 2.476, -9.52], [5.43, 2.019, -9.065], [5.617, 9.874, -9.003], [2.089, 9.72, -8.934], [6.711, 5.992, -8.977], [1.255, 5.883, -8.772], [5.952, 3.971, -7.728], [2.07, 3.89, -7.71], [5.774, 0.079, -7.623], [5.885, 7.866, -7.64], [1.941, 0.125, -7.668], [1.984, 7.794, -7.54], [3.852, 0.006, -6.226], [3.996, 3.967, -6.273], [3.958, 7.806, -6.225], [-0.038, 0.003, -6.278], [0.068, 3.85, -6.304], [-0.013, 7.89, -6.212], [3.921, 1.96, -4.852], [3.921, 5.881, -4.852], [3.921, 9.802, -4.852], [0.0, 1.96, -4.852], [0.0, 5.881, -4.852], [0.0, 9.802, -4.852], [5.881, 9.802, -3.465], [5.881, 1.96, -3.465], [5.881, 5.881, -3.465], [1.96, 9.802, -3.465], [1.96, 1.96, -3.465], [1.96, 5.881, -3.465], [5.881, 0.0, -2.079], [5.881, 3.921, -2.079], [5.881, 7.841, -2.079], [1.96, 0.0, -2.079], [1.96, 3.921, -2.079], [1.96, 7.841, -2.079], [0.0, 7.841, -0.693], [0.0, 0.0, -0.693], [0.0, 3.921, -0.693], [3.921, 7.841, -0.693], [3.921, 0.0, -0.693], [3.921, 3.921, -0.693], [0.0, 9.802, 0.693], [0.0, 1.96, 0.693], [0.0, 5.881, 0.693], [3.921, 9.802, 0.693], [3.921, 1.96, 0.693], [3.921, 5.881, 0.693], [1.96, 5.881, 2.079], [1.96, 9.802, 2.079], [1.96, 1.96, 2.079], [5.881, 5.881, 2.079], [5.881, 9.802, 2.079], [5.881, 1.96, 2.079], [1.96, 7.841, 3.465], [1.96, 0.0, 3.465], [1.96, 3.921, 3.465], [5.881, 7.841, 3.465], [5.881, 0.0, 3.465], [5.881, 3.921, 3.465], [3.921, 3.921, 4.852], [3.921, 7.841, 4.852], [3.921, 0.0, 4.852], [7.841, 3.921, 4.852], [7.841, 7.841, 4.852], [7.841, 0.0, 4.852], [3.926, 5.872, 6.312], [3.904, 9.79, 6.265], [3.925, 1.973, 6.147], [7.871, 5.874, 6.311], [7.857, 9.799, 6.194], [7.868, 1.965, 6.24], [5.831, 2.122, 7.522], [2.042, 1.857, 7.57], [5.931, 9.854, 7.585], [1.902, 9.743, 7.642], [5.895, 5.875, 7.747], [1.983, 5.759, 7.802], [5.657, 0.195, 8.823], [1.969, 11.706, 9.017], [5.895, 7.909, 9.043], [1.923, 7.844, 9.158], [1.987, 3.59, 9.176], [5.712, 3.894, 9.181], [0.193, 5.491, 10.062], [7.761, 0.676, 10.038], [3.891, 8.555, 10.36], [7.654, 2.958, 10.496], [6.088, 10.236, 10.653], [3.538, 10.979, 10.718], [-0.037, 8.165, 10.69], [3.799, 3.739, 10.811], [2.089, 4.888, 12.284], [4.973, 2.341, 12.369], [7.652, 0.2, 12.382], [7.242, 6.512, 12.442], [4.886, 8.234, 12.498], [2.032, 10.413, 12.512], [7.45, 3.548, 13.266], [4.726, 5.38, 13.323], [2.193, 7.511, 13.369], [2.234, 1.597, 13.346], [4.732, 11.31, 13.389], [7.418, 9.287, 13.424], [2.166, 4.512, 15.012], [4.811, 2.516, 15.04], [7.421, 0.582, 15.048], [7.395, 6.443, 15.1], [4.774, 8.39, 15.135], [2.18, 10.378, 15.139], [7.03, 2.908, 15.565], [7.806, 4.102, 15.573], [5.18, 6.025, 15.586], [1.783, 0.984, 15.581], [2.583, 2.167, 15.584], [4.376, 4.85, 15.596], [1.767, 6.842, 15.614], [2.568, 8.021, 15.625], [5.214, 0.166, 15.608], [4.412, 10.741, 15.63], [7.803, 9.973, 15.64], [6.992, 8.793, 15.65], [3.494, 9.386, 17.299], [3.484, 3.511, 17.246], [0.859, 11.369, 17.274], [6.104, 7.419, 17.288], [0.883, 5.46, 17.26], [6.116, 1.54, 17.254], [0.873, 8.406, 17.264], [0.877, 2.537, 17.222], [6.1, 10.375, 17.258], [3.484, 6.436, 17.242], [6.1, 4.477, 17.225], [3.487, 0.582, 17.233], [2.6, 8.011, 18.84], [2.59, 2.141, 18.828], [7.822, 9.984, 18.841], [5.211, 6.048, 18.833], [7.822, 4.096, 18.826], [5.2, 0.189, 18.836], [4.375, 10.774, 18.842], [4.387, 4.871, 18.829], [1.767, 0.965, 18.833], [6.994, 8.804, 18.844], [1.774, 6.831, 18.837], [6.999, 2.918, 18.826], [2.177, 10.38, 19.589], [2.183, 4.485, 19.576], [7.404, 0.578, 19.581], [4.795, 8.409, 19.592], [7.412, 6.443, 19.581], [4.792, 2.532, 19.569], [2.18, 7.427, 21.058], [2.176, 1.556, 21.064], [7.405, 9.395, 21.059], [4.795, 5.461, 21.058], [7.408, 3.506, 21.059], [4.787, 11.362, 21.065], [7.827, 7.032, 21.799], [7.818, 1.162, 21.812], [5.204, 9.002, 21.808], [2.599, 5.067, 21.801], [5.206, 3.115, 21.801], [2.592, 10.963, 21.813], [1.77, 9.783, 21.809], [1.773, 3.889, 21.81], [6.996, 11.745, 21.809], [4.379, 7.82, 21.808], [7.005, 5.85, 21.802], [4.383, 1.941, 21.804], [0.87, 8.422, 23.356], [0.878, 2.535, 23.399], [6.113, 10.37, 23.363], [3.502, 6.444, 23.36], [6.127, 4.475, 23.372], [3.48, 0.588, 23.382], [6.104, 7.426, 23.39], [6.104, 1.557, 23.42], [3.492, 9.397, 23.406], [0.884, 5.462, 23.401], [3.488, 3.51, 23.417], [0.882, 11.364, 23.417]]}, "structure_relaxed_in_r2scan": {"lattice_angstrom": [[7.841, 0.0, 0.0], [0.0, 11.762, 0.0], [-1.863, 3.502, 39.177]], "species": ["C", "C", "C", "C", "C", "C", "C", "C", "C", "C", "C", "C", "Sc", "Sc", "Sc", "Sc", "Sc", "Sc", "Sc", "Sc", "Sc", "Sc", "Sc", "Sc", "Ge", "Ge", "Ge", "Ge", "Ge", "Sc", "Ge", "Si", "Si", "Si", "Si", "Si", "Si", "Ge", "Ge", "Ge", "Ge", "Ge", "Ge", "Si", "Si", "Si", "Si", "Si", "Si", "Ge", "Ge", "Ge", "Ge", "Ge", "Ge", "Si", "Si", "Si", "Si", "Si", "Si", "Ge", "Ge", "Ge", "Ge", "Ge", "Ge", "Si", "Si", "Si", "Si", "Si", "Si", "Ge", "Ge", "Ge", "Ge", "Ge", "Ge", "Si", "Si", "Si", "Si", "Si", "Si", "Ge", "Ge", "Ge", "Ge", "Ge", "Ge", "Si", "Si", "Si", "Si", "Si", "Si", "Ge", "Ge", "Ge", "Ge", "Ge", "Ge", "Si", "Si", "Si", "Si", "Si", "Si", "Ge", "Ge", "Ge", "Ge", "Ge", "Ge", "Sc", "Si", "Si", "Si", "Sc", "Si", "Si", "Si", "Ge", "Ge", "Ge", "Ge", "Ge", "Ge", "Sc", "Sc", "Sc", "Sc", "Sc", "Sc", "Sc", "Sc", "Sc", "Sc", "Sc", "Sc", "C", "C", "C", "C", "C", "C", "C", "C", "C", "C", "C", "C", "Ru", "Ru", "Ru", "Ru", "Ru", "Ru", "Sc", "Sc", "Sc", "Sc", "Sc", "Sc", "C", "C", "C", "C", "C", "C", "C", "C", "C", "C", "C", "C", "Sc", "Sc", "Sc", "Sc", "Sc", "Sc", "Sc", "Sc", "Sc", "Sc", "Sc", "Sc", "C", "C", "C", "C", "C", "C", "C", "C", "C", "C", "C", "C", "Ru", "Ru", "Ru", "Ru", "Ru", "Ru", "Sc", "Sc", "Sc", "Sc", "Sc", "Sc"], "cartesian_positions_angstrom": [[1.835, 3.534, -14.26], [1.02, 2.357, -14.25], [1.014, 8.23, -14.23], [6.228, 10.2, -14.224], [7.078, 11.371, -14.218], [1.846, 9.398, -14.196], [4.45, 7.49, -14.235], [6.264, 4.288, -14.246], [3.646, 6.306, -14.223], [4.44, 1.601, -14.224], [7.058, 5.474, -14.228], [3.658, 0.409, -14.185], [4.041, 3.948, -13.738], [6.655, 7.817, -13.706], [6.659, 1.972, -13.699], [1.43, 5.869, -13.709], [4.01, 9.828, -13.619], [1.444, 0.039, -13.627], [6.492, 10.839, -12.085], [1.503, 8.64, -12.046], [1.472, 2.944, -12.059], [4.138, 6.903, -12.036], [6.692, 4.818, -12.03], [4.039, 1.152, -11.981], [1.724, 5.713, -11.086], [6.808, 7.404, -11.066], [3.893, 4.171, -11.072], [6.802, 1.832, -11.016], [3.851, 9.965, -10.808], [1.295, 0.344, -10.225], [7.774, 9.581, -10.047], [3.012, 2.463, -9.494], [5.387, 2.03, -9.055], [5.643, 9.884, -9.008], [2.086, 9.73, -8.967], [6.717, 6.038, -8.934], [1.272, 5.888, -8.783], [5.955, 3.98, -7.731], [2.081, 3.908, -7.691], [5.793, 0.093, -7.629], [5.893, 7.891, -7.613], [1.975, 0.13, -7.663], [1.985, 7.808, -7.56], [3.878, -0.003, -6.221], [4.0, 3.98, -6.266], [3.949, 7.816, -6.214], [-0.019, 0.006, -6.279], [0.07, 3.856, -6.296], [0.001, 7.894, -6.204], [3.921, 1.96, -4.852], [3.921, 5.881, -4.852], [3.921, 9.802, -4.852], [0.0, 1.96, -4.852], [0.0, 5.881, -4.852], [0.0, 9.802, -4.852], [5.881, 9.802, -3.465], [5.881, 1.96, -3.465], [5.881, 5.881, -3.465], [1.96, 9.802, -3.465], [1.96, 1.96, -3.465], [1.96, 5.881, -3.465], [5.881, 0.0, -2.079], [5.881, 3.921, -2.079], [5.881, 7.841, -2.079], [1.96, 0.0, -2.079], [1.96, 3.921, -2.079], [1.96, 7.841, -2.079], [0.0, 7.841, -0.693], [0.0, 0.0, -0.693], [0.0, 3.921, -0.693], [3.921, 7.841, -0.693], [3.921, 0.0, -0.693], [3.921, 3.921, -0.693], [0.0, 9.802, 0.693], [0.0, 1.96, 0.693], [0.0, 5.881, 0.693], [3.921, 9.802, 0.693], [3.921, 1.96, 0.693], [3.921, 5.881, 0.693], [1.96, 5.881, 2.079], [1.96, 9.802, 2.079], [1.96, 1.96, 2.079], [5.881, 5.881, 2.079], [5.881, 9.802, 2.079], [5.881, 1.96, 2.079], [1.96, 7.841, 3.465], [1.96, 0.0, 3.465], [1.96, 3.921, 3.465], [5.881, 7.841, 3.465], [5.881, 0.0, 3.465], [5.881, 3.921, 3.465], [3.921, 3.921, 4.852], [3.921, 7.841, 4.852], [3.921, 0.0, 4.852], [7.841, 3.921, 4.852], [7.841, 7.841, 4.852], [7.841, 0.0, 4.852], [3.918, 5.878, 6.3], [3.913, 9.792, 6.285], [3.919, 1.97, 6.158], [7.871, 5.874, 6.296], [7.868, 9.796, 6.196], [7.858, 1.961, 6.244], [5.83, 2.109, 7.536], [2.029, 1.854, 7.574], [5.955, 9.867, 7.586], [1.905, 9.753, 7.662], [5.894, 5.874, 7.7], [1.982, 5.757, 7.786], [5.65, 0.186, 8.859], [1.989, 11.717, 9.052], [5.925, 7.899, 9.027], [1.904, 7.83, 9.185], [2.006, 3.604, 9.158], [5.742, 3.925, 9.14], [0.232, 5.496, 10.126], [7.77, 0.664, 10.062], [3.918, 8.524, 10.333], [7.652, 2.96, 10.486], [6.098, 10.235, 10.67], [3.567, 10.928, 10.711], [-0.039, 8.163, 10.711], [3.848, 3.777, 10.779], [2.104, 4.871, 12.347], [4.928, 2.385, 12.4], [7.66, 0.178, 12.421], [7.248, 6.533, 12.485], [4.832, 8.291, 12.524], [2.086, 10.359, 12.527], [7.432, 3.56, 13.313], [4.744, 5.41, 13.403], [2.186, 7.508, 13.463], [2.212, 1.594, 13.427], [4.721, 11.308, 13.431], [7.418, 9.275, 13.472], [2.175, 4.501, 15.067], [4.8, 2.523, 15.089], [7.407, 0.587, 15.09], [7.407, 6.443, 15.147], [4.773, 8.403, 15.17], [2.182, 10.38, 15.16], [7.015, 2.921, 15.585], [7.807, 4.099, 15.59], [5.192, 6.039, 15.623], [1.768, 0.983, 15.622], [2.584, 2.16, 15.626], [4.377, 4.87, 15.631], [1.76, 6.855, 15.654], [2.579, 8.027, 15.668], [5.207, 0.174, 15.633], [4.401, 10.752, 15.655], [7.808, 9.974, 15.65], [6.984, 8.804, 15.667], [3.493, 9.387, 17.287], [3.478, 3.515, 17.244], [0.85, 11.377, 17.262], [6.1, 7.424, 17.274], [0.877, 5.462, 17.254], [6.111, 1.544, 17.244], [0.869, 8.416, 17.261], [0.873, 2.536, 17.23], [6.1, 10.379, 17.254], [3.48, 6.44, 17.248], [6.097, 4.48, 17.235], [3.487, 0.578, 17.234], [2.595, 8.016, 18.828], [2.591, 2.147, 18.819], [7.82, 9.99, 18.827], [5.202, 6.057, 18.826], [7.818, 4.099, 18.817], [5.203, 0.196, 18.825], [4.377, 10.773, 18.829], [4.378, 4.87, 18.821], [1.766, 0.963, 18.822], [6.992, 8.801, 18.832], [1.766, 6.831, 18.827], [6.995, 2.912, 18.815], [2.176, 10.382, 19.556], [2.178, 4.482, 19.554], [7.405, 0.578, 19.557], [4.795, 8.407, 19.559], [7.406, 6.444, 19.554], [4.792, 2.53, 19.551], [2.18, 7.428, 21.037], [2.178, 1.554, 21.047], [7.406, 9.395, 21.037], [4.793, 5.46, 21.041], [7.406, 3.506, 21.039], [4.79, 11.36, 21.043], [7.822, 7.036, 21.758], [7.817, 1.169, 21.78], [5.203, 9.008, 21.764], [2.592, 5.072, 21.768], [5.206, 3.12, 21.772], [2.594, 10.97, 21.768], [1.768, 9.786, 21.765], [1.764, 3.888, 21.775], [6.996, 11.745, 21.774], [4.378, 7.818, 21.761], [6.997, 5.849, 21.762], [4.379, 1.94, 21.772], [0.867, 8.419, 23.312], [0.859, 2.54, 23.365], [6.1, 10.371, 23.327], [3.488, 6.441, 23.318], [6.124, 4.469, 23.339], [3.478, 0.584, 23.343], [6.099, 7.422, 23.331], [6.098, 1.552, 23.374], [3.489, 9.392, 23.34], [0.873, 5.468, 23.341], [3.485, 3.504, 23.365], [0.878, 11.36, 23.356]]}}], "notes_on_the_results": {"notes": ["in all of its cells the two crystals have mixed, so the interface isn't abrupt: the barrier there is that of the mixed layer found, and not of the contact's own crystal and face, and the interface energy includes the heat of that reaction, as far as this thin cell and short search let it go", "the search could add or remove atoms at the chemical potentials given, as if from a reservoir, and the interface energy includes what that gained; had the two crystals been their only source, with pure elements left over, the same cells would give 1.66 J/m², or less if those elements reacted in turn"]}, "run_times": ["structure search with the learned potential PET-MAD, 3 runs (213 to 239 atoms): 1,028 to 1,476 s each on 16 vCPUs (AMD EPYC).", "r²SCAN relaxation in our DFT code, 3 runs (213 to 239 atoms): 999 to 2,134 s each on 16 vCPUs (Intel Xeon).", "r²SCAN single point in our DFT code (239 atoms): 705 s on 60 vCPUs (Intel Xeon).", "r²SCAN single point in our DFT code, 2 runs (213 to 219 atoms): 141 to 213 s each on 60 vCPUs (AMD EPYC, Intel Xeon)."]}